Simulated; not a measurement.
{"formula": "Cd2BeO3", "space_group": "Cmc2_1", "property": "elastic stiffness", "method": {"name": "r²SCAN, from the stresses under strains of about 1% with the atoms relaxed, at 0 K", "program": "dft", "known_error": "In our tests of r²SCAN on semiconductors and insulators without moments, the bulk modulus was typically 6% from the measured one (167 crystals), and the shear modulus 4%, mostly too high (57)."}, "notes": ["The constants are the independent ones, in Voigt's notation, with x along a and y in the plane of a and b.", "The first three moduli are a polycrystal's, as Hill's means of Reuss's and Voigt's bounds, and they give the sound speeds and the Debye temperature. The hydrostatic bulk modulus is a single crystal's, in the limit of zero pressure. The minimum conductivity is Cahill's estimate of what vibrations alone would carry in the same solid fully disordered, at high temperature, and isn't the crystal's.", "An elastically stable crystal can still have unstable vibrations.", "The remaining notes are on the crystal's structure and ground state.", "The gap of an oxide of Zn, Cd, In or tetravalent Sn in r²SCAN is often half the real one."], "values": {"bulk_modulus_GPa": 138, "shear_modulus_GPa": 42.2, "young_modulus_GPa": 115, "poisson_ratio": 0.36, "elastically_stable": true, "elastic_constants_GPa": {"C11": 203, "C12": 112, "C13": 102, "C22": 200, "C23": 117, "C33": 181, "C44": 55.5, "C55": 43.1, "C66": 32.0}, "density_g_per_cm3": 6.47, "hydrostatic_bulk_modulus_GPa": 138, "bulk_modulus_bounds_GPa": [138, 138], "shear_modulus_bounds_GPa": [41.4, 43.0], "universal_anisotropy_index": 0.2, "bulk_over_shear_modulus": 3.27, "young_moduli_along_x_y_z_GPa": [129, 110, 104], "linear_compressibilities_along_x_y_z_per_TPa": [2.37, 1.97, 2.92], "longitudinal_sound_speed_km_per_s": 5.48, "transverse_sound_speed_km_per_s": 2.55, "mean_sound_speed_km_per_s": 2.88, "debye_temperature_K": 373, "minimum_lattice_thermal_conductivity_W_per_m_K": 1.1}, "structure": {"cell": {"a": 10.066, "b": 5.78, "c": 4.972}, "sites": [["Cd", "8b", 0.1554, 0.186, 0], ["Be", "4a", 0, 0.3484, 0.4795], ["O", "4a", 0, 0.4127, 0.1562], ["O", "8b", 0.1367, 0.1936, 0.5453]], "relaxed_in": "r²SCAN", "starting_structure": "a calculated one from the Alexandria database"}, "ground_state": {"method": "r²SCAN", "program": "dft", "energy_above_hull_meV_per_atom": 82, "magnetic_order": "none"}, "run_times": {"this_property": ["r²SCAN relaxation in a fixed cell for the elastic constants, 6 runs (12 atoms, 120 k-points): from 10 s (4 steps) to 16 s (5 steps) on 16 vCPUs (AMD EPYC), summing to 84 s.", "r²SCAN relaxation in a fixed cell for the elastic constants (12 atoms, 120 k-points, 2 steps): 19 s on 4 vCPUs (AMD EPYC).", "Together these used 24 vCPU-minutes."]}}